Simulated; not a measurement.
{"formula": "CuAl0.25Ga0.75Se2", "space_group": "I-42d", "property": "random alloy", "of": {"alloy": "CuAl1-xGaxSe2", "x": 0.75}, "method": {"name": "r²SCAN on a special quasirandom cell of 96 atoms, at 0 K and without the entropy of mixing; the gap is HSE06's without spin–orbit coupling, self-consistent on one k-point, plus what a dense mesh adds in the end members, and with degenerate band edges averaged", "program": "The DFT code, and icet 4.0 for the arrangement", "known_error": "In our tests on 14 alloys of tetrahedral semiconductors, the gap (with spin–orbit coupling, where that was calculated) was on average 0.2 eV narrower than the measured one (mostly at low temperature); outside the nitrides the bowing was on average 0.1 eV off, and usually too small; and six alloys' interaction parameters lay on average 0.03 eV from those fitted to phase diagrams, usually above."}, "notes": ["The gap with spin–orbit coupling is HSE06's, less the 0.03 eV that the coupling takes from the end members' gaps in r²SCAN, in proportion.", "The distances are means over each shared site's 4 nearest atoms.", "The formation energy is relative to fcc Cu, α-Ga, fcc Al and trigonal Se."], "values": {"band_gap_eV": 1.54, "band_gap_with_spin_orbit_eV": 1.51, "gap_type": "direct", "valence_top_at": "Γ", "conduction_bottom_at": "Γ", "bowing_at_this_x_eV": 0.22, "end_members_gaps_in_this_structure_eV": {"CuAlSe2": 2.28, "CuGaSe2": 1.35}, "mixing_energy_meV_per_atom": 0.5, "interaction_parameter_eV_per_shared_site": 0.012, "formation_energy_eV_per_atom": -0.619, "density_g_per_cm3": 5.35, "volume_Å3_per_atom": 21.76, "volume_above_vegards_law_percent": 0.0, "mean_nearest_neighbour_distances_Å": {"Al–Se": 2.41, "Ga–Se": 2.43}}, "structure": {"cell": {"a": 5.605, "c": 11.083}, "sites": [["Cu", "4a", 0, 0, 0], [{"Al": 0.25, "Ga": 0.75}, "4b", 0, 0, 0.5], ["Se", "8d", 0.2479, 0.25, 0.125]], "relaxed_in": "r²SCAN", "starting_structure": "one between the relaxed CuAlSe2 and CuGaSe2, both begun in the structure of CuAlSe2, which is a measured one from the Crystallography Open Database"}, "ground_state": {"method": "r²SCAN", "program": "dft", "energy_above_hull_meV_per_atom": 1}, "notes_on_the_results": {"notes": ["The structure is the supercell's average, in CuAlSe2's symmetry, and the atoms lie up to 0.03 Å from its sites. A learned potential took the relaxation's first steps, and DFT finished it.", "Another structure of this formula, one built by analogy with a form of Cu₄In₃AlSe₈, in space group P1, is level with the crystal, and has nearly the same volume."]}, "run_times": {"this_property": ["r²SCAN single point, 2 runs (8 atoms): 6 s (245 k-points) and 9 s (75 k-points, spin-polarised) on 4 vCPUs.", "r²SCAN relaxation (8 atoms, 75 k-points, 4 steps): 11 s on 4 vCPUs (Intel Xeon Platinum 8488C).", "r²SCAN single point with band energies, 2 runs (8 atoms, 75 k-points): 7 s (bands at 38 k-points) and 8 s (bands at 11 k-points) on 4 vCPUs.", "The learned potential PET-MAD, first guess at the structure, which DFT may not use (8 atoms): 14 s on 4 vCPUs (AMD EPYC).", "r²SCAN single point, 5 runs (8 atoms): from 12 s (75 k-points, spin-polarised) to 15 s (96 k-points) on 4 vCPUs (AMD EPYC), summing to 70 s.", "r²SCAN relaxation (8 atoms, 5×5×5 k-mesh, 5 steps): 17 s on 4 vCPUs (AMD EPYC).", "r²SCAN relaxation (96 atoms, 2×2×2 k-mesh, 4 steps): 2.1 min on 16 vCPUs (AMD EPYC).", "r²SCAN single point with band energies, 4 runs (8 atoms): from 9 s (147 k-points, bands at 3 k-points) to 25 s (147 k-points, bands at 90 k-points) on 4 vCPUs (AMD EPYC), summing to 52 s.", "r²SCAN single point with band energies (96 atoms, 1 k-point, bands at 1 k-point): 30 s on 16 vCPUs (AMD EPYC).", "The learned potential PET-MAD, relaxations of the shaken end members, with the choice of their supercell (96 atoms): 55 s on 4 vCPUs (AMD EPYC).", "HSE06 single point with band energies, 4 runs (8 atoms, bands at 2 k-points): from 17 s (12 k-points) to 24 s (5×5×5 k-mesh) on 16 vCPUs (AMD EPYC), summing to 87 s.", "icet and the learned potential PET-MAD, search for a special quasirandom structure, and its relaxation to start DFT from (96 atoms): 47 s on 4 vCPUs (AMD EPYC).", "r²SCAN+SOC single point with band energies, 2 runs (8 atoms, 12 k-points, bands at 2 k-points): 22 to 24 s each on 4 vCPUs (AMD EPYC).", "HSE06 single point with unfolded bands (96 atoms, 1 k-point, bands at 1 k-point): 20 min on 32 vCPUs (AMD EPYC).", "Together these used 12 vCPU-hours.", "Its runs, timed or not, include those on its pure end members."]}}